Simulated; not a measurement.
{"formula": "RbBaBr3", "space_group": "Pnma", "property": "spin–orbit splittings at the band edges", "method": {"name": "r²SCAN with spin–orbit coupling", "program": "dft", "known_error": "In our tests on 11 semiconductors with no atom heavier than tellurium, r²SCAN's split-off energies were typically 5% under the measured ones (in Carrier and Wei, arXiv:cond-mat/0403409), while its gaps are usually too narrow, and its spin splittings have had only one test against measurement (Sakano et al., arXiv:1205.3005)."}, "notes": ["The bands, and so the gap, were made self-consistent with spin–orbit coupling, with no atom moved.", "The crystal has an inversion, which with time reversal keeps every level twofold, so no band's spins are split.", "The remaining notes are on the crystal's structure and ground state.", "The gap of a halide in r²SCAN+rVV10 is typically 25 to 35% too narrow, by our tests."], "values": {"r²SCAN_gap_without_the_coupling_eV": 4.94, "r²SCAN_gap_with_the_coupling_eV": 4.84, "valence_top_at": "Γ", "conduction_bottom_at": "Γ", "valence_spin_splitting_meV": 0, "valence_spin_splitting_coefficient_α_eV_Å": 0, "conduction_spin_splitting_meV": 0, "conduction_spin_splitting_coefficient_α_eV_Å": 0}, "structure": {"cell": {"a": 8.487, "b": 4.874, "c": 18.001}, "sites": [["Rb", "4c", 0.1315, 0.25, 0.2033], ["Ba", "4c", 0.263, 0.25, 0.9527], ["Br", "4c", 0.0071, 0.25, 0.4018], ["Br", "4c", 0.1572, 0.25, 0.7842], ["Br", "4c", 0.367, 0.25, 0.5553]], "relaxed_in": "r²SCAN+rVV10", "starting_structure": "a calculated one from the Alexandria database"}, "ground_state": {"method": "r²SCAN+rVV10", "program": "dft", "energy_above_hull_meV_per_atom": 20, "magnetic_order": "none"}, "notes_on_the_results": {"notes": ["Without the coupling, the conduction edge at Γ has three levels within 169 meV. With it, the second pair of levels there lies 26 meV higher than the first, and the third 170 meV higher. The closest fit to one threefold level has a split-off energy of 11 meV. That doesn't count as a value, since unrelated levels can fit so small an energy by chance.", "Without the coupling, the valence edge isn't a threefold level that lies clear of the other bands, so it gets no split-off energy."]}, "run_times": {"this_property": ["r²SCAN single point, 2 runs (20 atoms): 14 s (12 k-points) and 45 s (48 k-points) on 4 vCPUs (Intel Xeon).", "r²SCAN single point with band energies (20 atoms, 12 k-points, bands at 32 k-points): 21 s on 16 vCPUs (Intel Xeon).", "r²SCAN single point with band energies (20 atoms, 12 k-points, bands at 4 k-points): 21 s on 4 vCPUs (Intel Xeon).", "r²SCAN+SOC single point with band energies (20 atoms, 12 k-points, with a search for the band edges over many further k-points): 40 s on 16 vCPUs (Intel Xeon).", "Together these used 22 vCPU-minutes."]}}